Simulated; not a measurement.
{"formula": "Sr(NH2)2", "space_group": "I4_1/amd", "property": "elastic stiffness", "method": {"name": "r²SCAN, from the stresses under small strains with the atoms relaxed, at 0 K", "program": "dft", "known_error": "In our tests of r²SCAN on semiconductors and insulators without moments, the bulk modulus was typically 6% from the measured one (167 crystals), and the shear modulus 4%, mostly too high (57)."}, "notes": ["The remaining notes are on the crystal's structure and ground state.", "The gap in r²SCAN is typically 20 to 30% too narrow, by our tests."], "caution": "Some of these results are doubtful; see the notes after them.", "structure": {"origin_choice": 2, "cell": {"a": 5.454, "c": 11.074}, "sites": [["Sr", "4a", 0, 0.75, 0.125], ["N", "8e", 0, 0.25, 0.1113], ["H", "16h", 0, 0.1028, 0.5815]], "relaxed_in": "r²SCAN", "starting_structure": "a measured one, of the deuterated compound, from the Crystallography Open Database"}, "values": {"bulk_modulus_GPa": null, "shear_modulus_GPa": null, "young_modulus_GPa": null, "poisson_ratio": null, "elastically_stable": null, "elastic_constants_GPa": null, "density_g_per_cm3": 2.41}, "measured": ["Measured: density 2.45 g/cm³ (anatase type, pycnometry)."], "ground_state": {"method": "r²SCAN", "program": "dft", "energy_above_hull_meV_per_atom": 0, "magnetic_order": "none"}, "notes_on_the_results": {"notes": ["A strain of about 1% moves atoms by up to 0.29 Å, too far for the stresses to be taken as linear in it, so there are no reliable elastic constants. The crystal is very soft along that motion, or unstable. Atoms of the site H move furthest, one of them roughly along [201], under the strain ε₂ = −1%, ε₅ = +1.5% (x along a and y in the plane of a and b).", "A linear fit to the stresses all the same gives, in GPa, C₁₁ = 77.1, C₁₂ = 8.1, C₁₃ = 10.5, C₃₃ = 50.4, C₄₄ = −3.6, C₆₆ = 1.9 (atoms relaxed under strains of about 1%, x along a and y in the plane of a and b). By those the crystal would be mechanically unstable. These numbers may be far off, and don't count as results."]}, "run_times": {"this_property": ["r²SCAN relaxation in a fixed cell for the elastic constants, 4 runs (14 atoms, 147 k-points): from 8 s (4 steps) to 18 s (11 steps) on 16 vCPUs (AMD EPYC), summing to 51 s."]}}